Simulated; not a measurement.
{"formula": "TlFe2S3", "space_group": "P2_1/m", "property": "infrared spectrum", "method": {"name": "r²SCAN, from the harmonic vibrations at Γ and the Born charges, with those charges from Berry phases, and with the electronic permittivity in HSE06", "program": "dft", "known_error": "In our tests of r²SCAN on 200 measured infrared and Raman lines of 41 crystals, half of the frequencies were within 1.6% and nine in ten within 7%, soft ones worst, but no intensity was compared with a measurement; none of those tests was on a magnet."}, "notes": ["In our tests HSE06's electronic permittivity was 5% below the measured one in MnO, and 7 to 25% below PBEsol+U's in four oxides.", "By symmetry, the optical modes are 11Ag + 7Bg, seen in Raman spectra alone; and 6Au + 9Bu, seen in infrared spectra alone.", "Only a few kinds of bond are examined in naming a mode's motion, so it may also stretch others.", "The lines are at their harmonic, transverse frequencies. Stability away from Γ wasn't calculated. Intensities are areas, averaged over directions and for a mole of the formula as it's written. A relative one has the largest as 100, and is null where symmetry forbids the line. Brackets give the direction of the field that is absorbed. Only the main shares of the kinetic energy are given.", "The values leave out spin–orbit coupling.", "The remaining notes are on the crystal's structure and ground state.", "r²SCAN can choose the wrong magnetic order, or give one to a crystal that really has none."], "caution": "The crystal's structure or ground state is in some doubt; see the notes after the results.", "values": {"infrared_active_lines": 15, "strongest_line_cm-1": 321, "its_intensity_km_per_mol": 532, "total_intensity_km_per_mol": 1096, "highest_polar_longitudinal_frequency_cm-1": 408, "lines": [{"frequency_cm-1": 25, "symmetry": "Bg", "relative_intensity": null, "raman_active": true, "kinetic_energy": "Tl 100%"}, {"frequency_cm-1": 30, "symmetry": "Ag", "relative_intensity": null, "raman_active": true, "kinetic_energy": "Tl 90%"}, {"frequency_cm-1": 30, "symmetry": "Au (∥ b)", "relative_intensity": 6, "raman_active": false, "kinetic_energy": "Tl 50%, Fe 28%, S 22%"}, {"frequency_cm-1": 31, "symmetry": "Ag", "relative_intensity": null, "raman_active": true, "kinetic_energy": "Tl 81%"}, {"frequency_cm-1": 37, "symmetry": "Bu (⊥ b)", "relative_intensity": 9, "raman_active": false, "kinetic_energy": "Tl 50%, Fe 25%, S 25%"}, {"frequency_cm-1": 45, "symmetry": "Ag", "relative_intensity": null, "raman_active": true, "kinetic_energy": "S 53%, Tl 29%, Fe 18%"}, {"frequency_cm-1": 47, "symmetry": "Bu (⊥ b)", "relative_intensity": 10, "raman_active": false, "kinetic_energy": "Tl 50%, Fe 27%, S 24%"}, {"frequency_cm-1": 94, "symmetry": "Bg", "relative_intensity": null, "raman_active": true, "kinetic_energy": "Fe 51%, S 49%"}, {"frequency_cm-1": 94, "symmetry": "Bu (⊥ b)", "relative_intensity": 2, "raman_active": false, "kinetic_energy": "S 91%"}, {"frequency_cm-1": 104, "symmetry": "Au (∥ b)", "relative_intensity": 0, "raman_active": false, "kinetic_energy": "Fe 69%, S 31%"}, {"frequency_cm-1": 118, "symmetry": "Ag", "relative_intensity": null, "raman_active": true, "kinetic_energy": "S 81%, Fe 19%"}, {"frequency_cm-1": 133, "symmetry": "Ag", "relative_intensity": null, "raman_active": true, "kinetic_energy": "S 69%, Fe 31%"}, {"frequency_cm-1": 134, "symmetry": "Bu (⊥ b)", "relative_intensity": 3, "raman_active": false, "kinetic_energy": "S 93%"}, {"frequency_cm-1": 145, "symmetry": "Au (∥ b)", "relative_intensity": 0, "raman_active": false, "kinetic_energy": "Fe 73%, S 27%"}, {"frequency_cm-1": 149, "symmetry": "Bg", "relative_intensity": null, "raman_active": true, "kinetic_energy": "Fe 58%, S 42%"}, {"frequency_cm-1": 155, "symmetry": "Ag", "relative_intensity": null, "raman_active": true, "kinetic_energy": "S 57%, Fe 43%"}, {"frequency_cm-1": 202, "symmetry": "Bg", "relative_intensity": null, "raman_active": true, "kinetic_energy": "Fe 100%"}, {"frequency_cm-1": 214, "symmetry": "Ag", "relative_intensity": null, "raman_active": true, "kinetic_energy": "Fe 54%, S 46%"}, {"frequency_cm-1": 215, "symmetry": "Bu (⊥ b)", "relative_intensity": 0, "raman_active": false, "kinetic_energy": "Fe 56%, S 44%"}, {"frequency_cm-1": 286, "symmetry": "Bg", "relative_intensity": null, "raman_active": true, "kinetic_energy": "S 97%", "motion": "stretches Fe–S"}, {"frequency_cm-1": 291, "symmetry": "Bu (⊥ b)", "relative_intensity": 1, "raman_active": false, "kinetic_energy": "S 90%", "motion": "stretches Fe–S"}, {"frequency_cm-1": 301, "symmetry": "Au (∥ b)", "relative_intensity": 0, "raman_active": false, "kinetic_energy": "S 73%, Fe 27%", "motion": "stretches Fe–S"}, {"frequency_cm-1": 304, "symmetry": "Au (∥ b)", "relative_intensity": 0, "raman_active": false, "kinetic_energy": "S 71%, Fe 29%", "motion": "stretches Fe–S"}, {"frequency_cm-1": 309, "symmetry": "Ag", "relative_intensity": null, "raman_active": true, "kinetic_energy": "S 90%", "motion": "stretches Fe–S"}, {"frequency_cm-1": 321, "symmetry": "Au (∥ b)", "relative_intensity": 100, "raman_active": false, "kinetic_energy": "S 53%, Fe 47%", "motion": "stretches Fe–S"}, {"frequency_cm-1": 324, "symmetry": "Bg", "relative_intensity": null, "raman_active": true, "kinetic_energy": "S 61%, Fe 39%", "motion": "stretches Fe–S"}, {"frequency_cm-1": 325, "symmetry": "Ag", "relative_intensity": null, "raman_active": true, "kinetic_energy": "S 61%, Fe 39%", "motion": "stretches Fe–S"}, {"frequency_cm-1": 327, "symmetry": "Bg", "relative_intensity": null, "raman_active": true, "kinetic_energy": "S 51%, Fe 49%", "motion": "stretches Fe–S"}, {"frequency_cm-1": 348, "symmetry": "Bu (⊥ b)", "relative_intensity": 4, "raman_active": false, "kinetic_energy": "S 59%, Fe 41%", "motion": "stretches Fe–S"}, {"frequency_cm-1": 362, "symmetry": "Bu (⊥ b)", "relative_intensity": 46, "raman_active": false, "kinetic_energy": "S 71%, Fe 29%", "motion": "stretches Fe–S"}, {"frequency_cm-1": 389, "symmetry": "Ag", "relative_intensity": null, "raman_active": true, "kinetic_energy": "S 67%, Fe 33%", "motion": "stretches Fe–S"}, {"frequency_cm-1": 396, "symmetry": "Bu (⊥ b)", "relative_intensity": 24, "raman_active": false, "kinetic_energy": "S 58%, Fe 42%", "motion": "stretches Fe–S"}, {"frequency_cm-1": 398, "symmetry": "Ag", "relative_intensity": null, "raman_active": true, "kinetic_energy": "S 56%, Fe 44%", "motion": "stretches Fe–S"}]}, "structure": {"cell": {"a": 7.185, "b": 5.47, "c": 7.228, "beta": 102.86}, "sites": [["Tl", "2e", 0.1711, 0.25, 0.3473], ["Fe", "4f", 0.364, 0.5001, 0.8424], ["S", "2e", 0.1162, 0.25, 0.7911], ["S", "2e", 0.6298, 0.25, 0.8993], ["S", "2e", 0.6311, 0.25, 0.3967]], "relaxed_in": "r²SCAN", "starting_structure": "a measured one from the Crystallography Open Database"}, "ground_state": {"method": "r²SCAN", "program": "dft", "energy_above_hull_meV_per_atom": 0, "magnetic_order": "antiferromagnetic"}, "notes_on_the_results": {"notes": ["The Born charges, as means over directions and each element's atoms, are 2.14 for Tl, 1.19 for Fe and −1.51 for S. A line's dipole needn't follow from the mean Born charges, since their principal values run from 0.41 to 2.37 for Fe and from −2.44 to −0.18 for S.", "The remaining notes are on the crystal's structure and ground state.", "The crystal's relaxation began in space group Cmcm with 12 atoms in the primitive cell, and didn't keep that symmetry.", "Without a U, the gap in r²SCAN of a compound with moments on an open d shell can be several times too narrow."]}, "run_times": {"this_property": ["r²SCAN finite-difference Γ-point phonons with their ground state, 2 runs (24 atoms, spin-polarised): 14 min (48 k-points) and 43 min (168 k-points) on 16 vCPUs (Intel Xeon).", "r²SCAN single point with Berry-phase polarisation, 23 runs (24 atoms, 105 k-points, spin-polarised): 34 s to 3.0 min each on 16 vCPUs, summing to 47 min.", "HSE06 single point (24 atoms, 18 k-points, spin-polarised): 93 s on 16 vCPUs (Intel Xeon).", "HSE06 DFPT permittivity and Born charges with their ground state (24 atoms, 18 k-points, further k-points of its own for the field's response, spin-polarised): 28 min on 32 vCPUs (Intel Xeon).", "Together these used 43 vCPU-hours."]}}